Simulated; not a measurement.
{"formula": "Mg3ZnO4", "space_group": "P4/mmm", "property": "point defect", "of": {"defect": "Zn vacancy"}, "method": {"name": "r²SCAN supercell at one k-point, searched from several starting structures in PBEsol, corrected for its size, and set against HSE06's band edges", "program": "VASP 6.6.1, with our DFT code for the band edges and the permittivity, and pydefect 0.10.1 for the correction", "known_error": "This sort of defect wasn't checked systematically, but donors' levels deeper than 0.1 eV were 0.4 eV from measured ones on average, and anion vacancies' 0.6 eV, and localised holes were up to 0.8 eV too deep; formation energies were 0.5 eV off for Schottky and Frenkel pairs, nearly all in halides, and a like calculation of neutral oxygen vacancies was 0.8 eV off."}, "notes": ["Charges from +2 to −2 were calculated, in a supercell of 96 atoms whose images lie 10.3 Å apart. There, at one mean-value k-point, away from Γ, VASP relaxed 25 defect structures with PBEsol, and then, with r²SCAN, the best at each charge that the defect held. A relaxation stops, often at its first step in the second functional, once it is predicted to gain under 4 meV more in the first or 8 meV in the second, and that gain is counted. One that runs out of steps may have up to 50 meV left. The size correction (after Kumagai and Oba) uses a static permittivity of 11.9 to 12.4 by axis.", "At a charge of 0 or above, the vacancy's holes can bond the anions around it in many ways. So further starting structures brought those anions together, or moved one towards the empty site. The most promising new structures, if any, were also relaxed in r²SCAN, and count where it finds them clearly lower. A still lower one isn't ruled out.", "The remaining notes are on the crystal's structure and ground state.", "The gap in r²SCAN is typically 20 to 30% too narrow, by our tests."], "caution": "Some of these results are doubtful; see the notes after them.", "values": {"host_band_gap_eV": 4.52, "stable_charges": [0, -1, -2], "further_charges_may_be_stable": true, "transition_levels": [{"charges": "0/-1", "above_valence_band_eV": null, "below_conduction_band_eV": null}, {"charges": "-1/-2", "above_valence_band_eV": 1.0, "below_conduction_band_eV": 3.52, "kind": "hole localised at the defect"}], "formation_energy_with_fermi_level_at_valence_band_top_eV": {"+2": 4.28, "0": null, "-1": 3.78, "-2": 4.78}, "formation_energy_with_fermi_level_in_mid_gap_eV": 0.26, "growth_for_these_energies": {"favours_the_defect": "most", "chemical_potentials_from_elements_at_0_K_eV": {"Zn": -2.17}, "in_equilibrium_with": ["the phases into which the crystal would decompose, in its place", "O₂ gas at 1000 K and 1 bar", "solid ZnO from the Materials Project"]}, "opposite_growth": {"chemical_potentials_from_elements_at_0_K_eV": {"Zn": 0.0}, "in_equilibrium_with": ["the phases into which the crystal would decompose, in its place", "elemental Zn"], "adds_to_formation_energy_eV": 2.17}, "unpaired_electrons": {"-1": 1, "-2": 0}}, "structure": {"cell": {"a": 2.987, "c": 8.439}, "sites": [["Mg", "1a", 0, 0, 0], ["Mg", "2h", 0.5, 0.5, 0.2505], ["Zn", "1b", 0, 0, 0.5], ["O", "1c", 0.5, 0.5, 0], ["O", "1d", 0.5, 0.5, 0.5], ["O", "2g", 0, 0, 0.2476]], "relaxed_in": "r²SCAN", "starting_structure": "a calculated one from the Alexandria database"}, "ground_state": {"method": "r²SCAN", "program": "our DFT code", "energy_above_hull_meV_per_atom": 24, "magnetic_order": "none"}, "notes_on_the_results": {"notes": ["Aligned by the mean electrostatic potential, HSE06's valence-band top lies 1.00 eV below r²SCAN's, and its conduction-band bottom 0.18 eV above r²SCAN's, whose gap is 3.35 eV with the supercell's settings. Unless it is said below, a deep level stays put while those edges move, so its depth changes by that edge's shift.", "The level (0/−1) isn't given: a further hole may well be held like the one before it, but this method can't show how deeply. At the level (−1/−2) the hole is localised on and around one Zn (one with 6 O neighbours). Its energy is taken from the orbital that it empties, in the distorted cell with that orbital filled, since r²SCAN would spread it out, and moves with the valence-band top from r²SCAN to HSE06. In our tests holes that spread this far over their neighbours came out 0.2 to 0.3 eV too deep in a cell of the usual size. It isn't known whether the defect can turn positive.", "At a charge of −2, its 6 nearest O (at first 2.12 Å away) move about 0.1 Å outwards. At a charge of −1 the defect has the localised hole. 28% of its orbital is on one Zn, with 46% in all on four O nearby. The Zn's 6 bonds to O, of 2.00 to 2.16 Å, shorten by between 0.02 and 0.11 Å.", "At a charge of +2 it or the atoms near it can rearrange, but the best such structure that was found misses being stable by 0.57 eV where it comes nearest: one O atom nearby moves 1.8 Å, into the empty site, and then has 2 O at 1.51 Å.", "These energies put the crystal 24 meV per atom above its competing phases of other formulas, which is within the functional's error, so it is taken as level with them, which narrows the chemical potentials' range or fixes them.", "The following capture's numbers are only for information, and aren't settled, since the carrier is loosely trapped, and in GaN such a one's emission came out 0.8 eV too low. At a charge of −1 the defect can capture an electron from the conduction-band bottom, which frees 3.52 eV. The atoms then move, by 1.1 amu^½ Å in mass-weighted distance, and give 0.75 eV to phonons, so the emission peaks at 2.77 eV. Of that relaxation, 0.39 eV is the correction for the cell's size, mostly for the ions' polarisation beyond it. The motion and its forces are only those within the cell. By the forces that set off that motion, the phonons' mean energy is 69 meV, and so the Huang–Rhys factor is 11. That makes the band 0.54 eV wide at half its height in the cold, and 0.57 eV at 300 K. The two states' parabolas cross 2.5 eV up, which is the classical barrier to capture without light. Any error in HSE06's gap passes into these energies.", "These further numbers aren't settled. By r²SCAN's own states, at +2, +1, 0 and −2, without the trapped one, (+2/−2) lies 0.13 eV above the valence-band top.", "By this method a hole also traps itself in the perfect crystal, by perhaps 0.16 eV, so no more than the rest of its depth binds it to the defect.", "These numbers aren't settled, and are only for information. With the Fermi level at the valence-band top, the formation energy came out at 3.70 eV or less at a charge of 0. A bound isn't a run's energy, but that of the next charge with a weakly bound carrier added.", "With the Fermi level at the valence-band top, the formation energy is 4.45 eV at a charge of +1. By these runs that charge is never stable, and in a larger cell the defect may not keep it.", "O₂ is taken as no richer than at 1000 K and 1 bar, and all else is at 0 K. With the Fermi level less than 2.13 eV below the conduction-band bottom its energy is below zero, so it would form until it had pushed the Fermi level back.", "Only the nearest neighbours are listed, so longer bonds may be left out. HSE06 often makes so wide a gap too narrow, by a few tenths of an eV or, in the widest, by over 2 eV, so levels may lie further from one edge or both than is given, and one just inside the true gap may be missed. The edges' error also passes into the formation energies of charged states, and of those with a shallow or localised carrier.", "Another form of this crystal is 2 meV per atom lower, so this one may be unstable to a distortion that this supercell can't hold."]}, "run_times": {"this_property": ["Our DFT code, r²SCAN single point (8 atoms, 128 k-points): 5 s on 4 vCPUs (AMD EPYC).", "Our DFT code, HSE06 single point with band energies (8 atoms, 147 k-points, bands at 3 k-points): 23 s on 16 vCPUs (AMD EPYC).", "Our DFT code, r²SCAN single point with band energies (8 atoms, 288 k-points, bands at 4 k-points): 7 s on 4 vCPUs (AMD EPYC).", "Our DFT code, r²SCAN DFPT Γ-point phonons, permittivity and Born charges with their ground state (8 atoms, 128 k-points, further k-points of its own for the field's response): 21 s on 4 vCPUs (AMD EPYC).", "pydefect, finite-size charge corrections, 23 runs: 2 to 3 s each on 4 vCPUs, summing to 47 s.", "Its runs, timed or not, include those on the perfect crystal, and any on an element, but not those behind its hull of competing phases."]}}